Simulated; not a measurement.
{"formula": "C6H4Cl2", "space_group": "P2_1/c", "property": "Bader charges", "method": {"name": "r²SCAN+rVV10, with Bader's analysis of the density", "program": "our DFT code", "known_error": "In our tests on over 100 crystals, our DFT code's and VASP's mean charges of an element differed by 0.01 e in the median, and by about 0.3 e at most, in perchlorates, where our DFT code's match a calculation with all the electrons."}, "notes": ["A Bader charge is not an oxidation state: in a salt it's usually smaller, and in an alloy it also counts how the atoms share the space.", "Our own script averages the atoms' charges, and gives any maximum of the density on a bond between two like atoms of a non-metal or metalloid to those atoms.", "The remaining notes are on the crystal's structure and ground state.", "In a crystal of molecules, the gap in r²SCAN+rVV10 was typically 35 to 45% narrower than by G₀W₀ in our tests."], "values": {"mean_charges_e": {"C": 0.03, "H": 0.09, "Cl": -0.26}, "mean_basin_volumes_Å3": {"C": 10.3, "H": 6.2, "Cl": 29.7}}, "structure": {"cell": {"a": 3.82, "b": 5.618, "c": 13.85, "beta": 100.03}, "sites": [["C", "4e", 0.0101, 0.0669, 0.0975], ["C", "4e", 0.1496, 0.7152, 0.4776], ["C", "4e", 0.158, 0.6466, 0.5742], ["H", "4e", 0.0174, 0.1177, 0.1732], ["H", "4e", 0.2669, 0.6183, 0.9602], ["Cl", "4e", 0.3603, 0.6682, 0.1683]], "relaxed_in": "r²SCAN+rVV10", "starting_structure": "a measured one from the Crystallography Open Database"}, "ground_state": {"method": "r²SCAN+rVV10", "program": "our DFT code", "energy_above_hull_meV_per_atom": 184, "magnetic_order": "none"}, "notes_on_the_results": {"notes": ["The remaining notes are on the crystal's structure and ground state.", "Its volume ends 9% smaller than in the measured structure from which it began. The calculation leaves out thermal and zero-point expansion."]}, "run_times": {"this_property": ["Our DFT code, r²SCAN+rVV10 single point with Bader charges (24 atoms, 140 k-points): 11 s on 16 vCPUs (AMD EPYC)."]}}